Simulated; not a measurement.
{"formula": "MnCo5Ga4", "space_group": "P4/mmm", "property": "relaxed structure and formation energy", "method": {"name": "r²SCAN", "program": "dft", "known_error": "On magnetic metals in our tests, it missed measured formation enthalpies by 0.08 eV per atom and volumes by 2% on average. Its competing phases and elements may have used one too. Put on one zero, their energies agreed within 0.13 meV per atom in nine of ten, but about one magnetic run in fifty ended in another state."}, "notes": ["A learned potential took the relaxation's first steps, and DFT finished it. No distortion of lower symmetry was looked for, except any that an order of spins or orbitals brings, so the crystal may be unstable against one.", "The hull is built from a list of measured and predicted phases of these elements, in the same method. Most of those were relaxed by a learned potential and then loosely by DFT, which in a few left the potential's cell as it was.", "In our tests the cohesive energies of 22 transition metals missed by 0.4 eV per atom on average, and a compound carries its elements' errors in proportion.", "The states at the Fermi level are averaged over about 0.1 eV.", "A label such as Co1 counts that element's sites, in the structure's order.", "The formation energy is relative to antiferromagnetic δ-Mn (lower in r²SCAN than its usual form), ferromagnetic fcc Co (lower in r²SCAN than its usual form) and α-Ga.", "Our list of phases has no other structure of this formula, so none was compared.", "r²SCAN puts the magnetic metals Cr, Fe and Co too low in energy beside many of their compounds, so one that has been made can seem unstable, most of all where that element is among its competing phases. In our tests, the formation energies of CoSb, Co₂P, Zr₂Co, HfCo₂, FeGe, FeSi and Cr₃Si lay about 0.1 to 0.2 eV per atom above measured ones, but those of Pt's alloys with Cr or Fe (CrPt₃, FePt, FePt₃ and Fe₃Pt) lay about as far below.", "r²SCAN can give a metal moments that are too large, or that the real one lacks, and can choose the wrong order."], "structure": {"cell": {"a": 2.887, "c": 14.03}, "sites": [["Mn", "1a", 0, 0, 0], ["Co", "1d", 0.5, 0.5, 0.5], ["Co", "2h", 0.5, 0.5, 0.1017], ["Co", "2h", 0.5, 0.5, 0.3012], ["Ga", "2g", 0, 0, 0.1981], ["Ga", "2g", 0, 0, 0.4]], "relaxed_in": "r²SCAN", "before_relaxation": {"source": "a calculated one from the Alexandria database", "space_group": "P4/mmm", "cell": {"a": 2.89, "c": 14.281}, "sites": [["Mn", "1a", 0, 0, 0], ["Co", "1d", 0.5, 0.5, 0.5], ["Co", "2h", 0.5, 0.5, 0.0988], ["Co", "2h", 0.5, 0.5, 0.2997], ["Ga", "2g", 0, 0, 0.1961], ["Ga", "2g", 0, 0, 0.399]]}}, "values": {"formation_energy_eV_per_atom": -0.195, "energy_above_hull_meV_per_atom": 12, "cohesive_energy_eV_per_atom": 4.02, "band_gap_eV": 0.0, "states_at_fermi_level_per_eV_per_atom": 0.35, "unenhanced_sommerfeld_coefficient_mJ_per_K2_per_mol_of_atoms": 0.82, "density_g_per_cm3": 8.92, "volume_Å3_per_atom": 11.7, "magnetic_order": "ferrimagnetic", "kind_of_order_is_decided_in_this_method": true, "net_moment_μB_per_formula_unit": 4.78, "dimensions_of_bonding": 3, "is_polar": false, "nearest_neighbours_Å": {"Co–Ga": 2.45, "Mn–Co": 2.49}, "neighbours": {"Mn": "8 Co at 2.49 Å, 2 Ga at 2.78 Å and 4 Mn at 2.89 Å", "Co1": "8 Ga at 2.48 Å and 6 Co (2 at 2.79 and 4 at 2.89 Å)", "Co2": "4 Ga at 2.45 Å, 4 Mn at 2.49 Å and 6 Co (1 at 2.80, 1 at 2.85 and 4 at 2.89 Å)", "Co3": "8 Ga (4 at 2.47 and 4 at 2.50 Å) and 6 Co (1 at 2.79, 1 at 2.80 and 4 at 2.89 Å)", "Ga1": "8 Co (4 at 2.45 and 4 at 2.50 Å), 1 Mn at 2.78 Å and 5 Ga (1 at 2.83 and 4 at 2.89 Å)", "Ga2": "8 Co (4 at 2.47 and 4 at 2.48 Å) and 6 Ga (1 at 2.80, 1 at 2.83 and 4 at 2.89 Å)"}, "lowest_mixture_of_other_formulas": [{"formula": "MnCo3Ga2", "space_group": "P-3m1", "share_of_atoms": 0.6, "formation_energy_eV_per_atom": -0.219, "structure_is_by_analogy": true}, {"formula": "CoGa", "space_group": "Pm-3m", "share_of_atoms": 0.4, "formation_energy_eV_per_atom": -0.189, "structure_is_from": "the Materials Project"}], "energy_above_that_mixture_meV_per_atom": 12}, "notes_on_the_results": {"notes": ["The relaxed crystal is itself among the listed phases, one from Alexandria."]}, "run_times": {"relaxation_and_ground_state": ["The learned potential PET-OMat, first guess at the structure, which DFT may not use (10 atoms): 7 s on 4 vCPUs (Intel Xeon).", "r²SCAN single point (10 atoms, 72 k-points, spin-polarised): 2.3 min on 4 vCPUs (AMD EPYC).", "r²SCAN single point, 10 runs (spin-polarised, light settings): from 21 s to 5.7 min (both of those: 20 atoms, 196 k-points) on 16 vCPUs, summing to 22 min.", "r²SCAN relaxation, 4 runs (spin-polarised): from 15 s (10 atoms, 324 k-points, 6 steps) to 58 s (20 atoms, 160 k-points, 6 steps) on 16 vCPUs (AMD EPYC), summing to 2.9 min.", "r²SCAN single point, with its SCF unconverged, 3 runs (10 atoms, 392 k-points, spin-polarised, light settings): 3.8 to 4.0 min each on 4 vCPUs (AMD EPYC), summing to 12 min.", "r²SCAN single point, 5 runs (10 atoms, spin-polarised, light settings): from 17 s (400 k-points) to 22 s (392 k-points) on 4 vCPUs (AMD EPYC), summing to 98 s.", "r²SCAN single point, 13 runs (spin-polarised): from 9 s (20 atoms, 200 k-points, light settings) to 42 s (20 atoms, 420 k-points) on 16 vCPUs, summing to 4.6 min.", "r²SCAN relaxation (20 atoms, 243 k-points, spin-polarised, 8 steps): 7.8 min on 16 vCPUs (AMD EPYC).", "r²SCAN single point with band energies (10 atoms, 864 k-points, bands at 198 k-points, spin-polarised): 25 s on 16 vCPUs (AMD EPYC).", "Together these used 11 vCPU-hours."]}}